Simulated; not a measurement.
{"material": "amorphous SiO₂/largely crystalline HfO₂ with an oxide layer of In, at 10.9×10¹⁴ cations/cm²", "family": "thinner and thicker dipole layers between amorphous silica and largely crystalline hafnia", "design": {"dopant": "In", "codopant": null, "share": 50, "cations": 12}, "added_cations_1e14_per_cm2": {"In": 10.88}, "method": "Learned potentials made this structure. NEP89 quenched the two films, and PET-MAD relaxed them, and then, with every mass set to 25 u, melted the middle of the stack at 5000 K, held it at 3200 K for 4.5 ps, cooled it to 1400 K in 9 ps and then to 100 K, and relaxed it. r²SCAN at 500 eV (PAW, Γ point, dipole correction) then relaxed it for up to 12 steps, towards 0.12 eV/Å. Atoms tagged 0 stayed where the potentials put them, and those tagged 2 moved as one body. The undoped stacks' and crystalline oxides' values were calculated beforehand in the DFT code, with the same PAW files. A threshold shift is the vacuum step of a blank, which is the same stack with a layer of HfO₂, less this stack's. The blank's layer has as many cations as this one. What HSE06 adds to the blank is taken from a blank with eight. No cell was tested for whether bonds still join the silica to the hafnia.", "check_against_measurements": "At this dose the method failed its check. With La, Al and Y, mean shifts from the blank were 0.37 V off, where predicting no shift gives 0.29, though the three came out in the measured order. From the stack with no layer, which wasn't the check's zero, they were 0.20 V off. The measured values were interpolated or scaled from other doses, and the other elements and quantities are unchecked at this one. No measured shift was compared for In.", "limits": "There is no silicon channel, gate metal or fixed charge, and the layer was put at the interface by hand. The potentials have no explicit long-range electrostatics. PET-MAD's energies favour large dipoles more than r²SCAN's do, so it probably exaggerates differences between layers. The slab's free faces can set its gap. The melt's height is fixed by an assumed volume for each oxide, which the added thickness mostly repeats.", "note": "This is one small glass. Its step scatters from glass to glass by 0.6 to 1.2 V, depending on the layer, so only the mean of many is a prediction. A state's shares are as the DFT code divides it among the atoms, and another division would give other shares.", "zero_of_the_shifts": "The blank only adds HfO₂ to HfO₂, which should shift nothing, yet its vacuum step lies 0.41 ± 0.05 V from that of the stack with no layer, for an unknown cause. So the zero of these shifts is unsure by about that much, and those from the blank were mostly more negative than the measured ones. This layer's mean shift is negative from the blank and positive from the stack with no layer, so the calculation doesn't show which way it moves a threshold.", "threshold_shift_of_all_cells_V": {"mean": -0.212, "standard_error": 0.07, "cells": 126, "mean_from_the_stack_with_no_layer": 0.197}, "r2SCAN": {"vacuum_step_hafnia_less_silica_eV": -0.573, "slab_gap_eV": 2.612, "highest_filled_state_shares": {"Si": 0.0, "O": 0.95, "Hf": 0.05, "In": 0.0}, "lowest_empty_state_shares": {"Si": 0.02, "O": 0.57, "Hf": 0.04, "In": 0.37}, "threshold_shift_V": -0.167, "largest_force_left_eV_per_angstrom": 0.099, "dopants": {"In": {"effective_coordination_number": 4.58, "oxygen_bond_angstrom": 2.114, "share_of_its_oxygens_on_Si": 0.36, "share_of_its_oxygens_on_Hf": 0.45}}, "Si_O_Si_bridges": 43, "oxygens_on_one_Si": 10, "O_O_bonds": 0}, "structure_from_the_learned_potentials": {"cell_angstrom": [10.5, 10.5, 31.0], "elements": "Si O O Si Si Si Si O O Si Si O Si O O O O O O Si O O Si O O O O Si O Si O Si O O O O O O Si O O O Si O Si O Si Si O Si O Si Si O O Si O O O O O O O Si O Si O O O O O O O O O O Hf O O O O O O Hf Hf O Hf Hf Hf Hf O Hf O O Hf Hf Hf O O O O O O Hf Hf O O O O O O O Hf O O Hf O O O O O Hf O Hf O O O O O O O Hf O Hf O Hf Hf O O O Hf O Hf Hf O In O In O In O O O O O O O O In O O In O O In In O In O In In In In O", "tags": "111001111100101010001101100110101000101010111000011100101001101101110101111211211211111112111211211121221121112122111221211122121221121121112211111111111111111111111111111111", "positions_angstrom": [[6.946, 0.823, 12.274], [4.352, 4.801, 10.449], [1.81, 8.768, 10.927], [3.596, 3.694, 6.511], [5.059, 10.08, 8.331], [7.977, 4.67, 12.016], [3.509, 5.876, 11.356], [8.026, 0.284, 11.228], [9.015, 0.236, 15.53], [1.019, 8.684, 12.352], [6.963, 6.134, 8.098], [6.933, 4.547, 8.389], [9.314, 9.907, 10.836], [4.485, 0.013, 5.121], [6.583, 4.952, 12.742], [4.47, 0.942, 7.635], [5.58, 1.206, 11.594], [0.477, 1.61, 7.778], [4.698, 9.013, 7.183], [1.615, 8.083, 6.97], [3.975, 7.463, 11.188], [10.311, 5.779, 9.251], [4.222, 6.594, 6.464], [0.241, 3.831, 11.258], [7.901, 3.632, 10.743], [10.227, 4.294, 7.12], [6.672, 10.283, 8.498], [3.437, 8.972, 10.866], [3.498, 2.027, 13.168], [5.058, 1.201, 6.118], [9.096, 4.22, 13.13], [3.952, 9.093, 5.72], [10.096, 0.095, 9.632], [4.401, 7.62, 5.183], [2.312, 8.982, 5.761], [0.42, 6.954, 6.898], [0.576, 7.245, 12.835], [8.428, 6.353, 7.396], [4.313, 3.384, 9.621], [5.656, 6.439, 7.206], [10.223, 9.716, 12.21], [4.059, 3.789, 8.059], [3.979, 1.351, 11.795], [3.47, 2.243, 10.492], [7.219, 3.265, 9.318], [4.502, 2.638, 5.667], [7.608, 0.792, 7.599], [0.862, 3.185, 7.595], [8.03, 2.126, 8.47], [7.733, 7.373, 10.752], [1.857, 9.44, 13.575], [0.832, 4.824, 10.121], [9.959, 5.845, 7.637], [2.048, 3.235, 6.495], [8.876, 8.439, 10.352], [10.395, 0.1, 8.032], [6.86, 7.026, 9.441], [1.39, 3.783, 9.022], [3.802, 5.15, 5.863], [4.209, 9.551, 9.578], [5.252, 7.852, 14.077], [8.996, 0.065, 7.17], [3.658, 5.56, 12.938], [6.618, 8.473, 13.379], [0.916, 9.347, 7.771], [0.032, 3.485, 12.836], [5.759, 2.679, 9.58], [6.722, 8.085, 11.821], [6.688, 1.162, 6.283], [1.99, 5.74, 10.775], [2.917, 7.122, 7.379], [8.461, 6.091, 11.374], [7.557, 4.359, 21.329], [8.11, 9.829, 20.855], [6.043, 6.179, 22.912], [6.753, 0.258, 25.879], [6.021, 7.104, 17.836], [6.207, 10.263, 19.002], [8.683, 6.035, 24.239], [3.86, 5.359, 21.004], [0.056, 3.371, 17.645], [9.947, 3.994, 23.498], [1.422, 3.666, 21.338], [4.688, 0.002, 17.654], [0.32, 7.543, 19.505], [10.366, 5.782, 20.829], [4.267, 3.906, 19.603], [8.175, 6.036, 20.496], [0.279, 2.308, 22.39], [5.281, 5.835, 24.749], [8.956, 7.339, 22.022], [5.601, 2.318, 22.905], [5.842, 1.026, 16.343], [3.593, 9.426, 24.707], [6.07, 10.132, 21.084], [10.352, 5.894, 22.957], [7.62, 7.613, 23.533], [6.175, 3.549, 18.904], [1.169, 4.291, 13.692], [4.226, 2.888, 21.404], [6.665, 4.836, 25.723], [8.74, 4.655, 19.016], [0.385, 7.536, 24.003], [5.513, 9.877, 24.689], [4.925, 7.075, 21.362], [6.372, 6.708, 19.828], [7.427, 2.701, 23.789], [6.27, 8.445, 22.148], [5.137, 4.035, 15.146], [3.962, 0.114, 21.861], [2.005, 2.498, 23.624], [0.873, 8.586, 21.145], [2.757, 0.57, 23.452], [6.079, 7.906, 24.859], [3.272, 7.888, 22.226], [1.541, 9.63, 17.347], [4.121, 2.23, 17.892], [6.398, 0.29, 23.072], [4.639, 4.122, 23.726], [7.957, 3.007, 16.302], [3.526, 6.566, 25.251], [2.95, 4.118, 22.602], [0.774, 5.863, 18.438], [8.3, 9.691, 18.924], [8.562, 9.292, 24.15], [9.906, 0.826, 23.594], [2.362, 3.828, 18.96], [8.918, 2.422, 25.828], [4.478, 5.628, 18.181], [1.854, 5.661, 23.216], [4.473, 1.312, 24.275], [7.76, 2.835, 20.029], [2.85, 0.039, 18.838], [8.195, 0.951, 24.71], [7.557, 8.555, 17.319], [10.264, 9.362, 22.856], [8.319, 4.078, 24.924], [4.52, 8.729, 20.19], [1.356, 0.607, 21.73], [6.52, 1.718, 21.102], [2.476, 7.694, 24.007], [1.472, 9.625, 23.755], [0.41, 4.159, 19.605], [2.704, 9.578, 20.634], [9.739, 2.674, 20.651], [9.535, 1.667, 17.068], [4.833, 8.477, 17.169], [0.423, 0.297, 14.422], [8.412, 1.24, 18.69], [2.166, 2.686, 17.18], [6.641, 10.113, 13.447], [2.066, 8.054, 18.539], [1.002, 1.079, 16.494], [2.447, 4.324, 16.008], [7.776, 7.754, 14.229], [9.819, 6.283, 15.838], [0.422, 8.974, 15.78], [2.515, 7.015, 15.568], [6.096, 5.759, 14.498], [3.184, 10.128, 16.178], [8.874, 7.533, 19.23], [8.969, 8.255, 15.839], [6.91, 5.857, 16.504], [10.349, 9.542, 18.535], [7.322, 1.292, 15.008], [5.789, 3.167, 16.876], [3.628, 10.235, 11.889], [0.921, 6.166, 14.512], [0.096, 1.95, 13.295], [3.3, 3.856, 14.064], [8.896, 4.828, 16.912], [3.468, 8.653, 14.78], [2.6, 6.005, 17.398], [7.479, 2.019, 13.18]]}, "structure_after_r2SCAN": {"cell_angstrom": [10.5, 10.5, 31.0], "elements": "Si O O Si Si Si Si O O Si Si O Si O O O O O O Si O O Si O O O O Si O Si O Si O O O O O O Si O O O Si O Si O Si Si O Si O Si Si O O Si O O O O O O O Si O Si O O O O O O O O O O Hf O O O O O O Hf Hf O Hf Hf Hf Hf O Hf O O Hf Hf Hf O O O O O O Hf Hf O O O O O O O Hf O O Hf O O O O O Hf O Hf O O O O O O O Hf O Hf O Hf Hf O O O Hf O Hf Hf O In O In O In O O O O O O O O In O O In O O In In O In O In In In In O", "tags": "111001111100101010001101100110101000101010111000011100101001101101110101111211211211111112111211211121221121112122111221211122121221121121112211111111111111111111111111111111", "positions_angstrom": [[6.901, 0.931, 12.256], [4.329, 4.824, 10.428], [1.809, 8.983, 10.908], [3.596, 3.694, 6.511], [5.059, 10.08, 8.331], [7.869, 4.705, 11.993], [3.477, 5.901, 11.323], [7.865, 0.343, 11.119], [8.705, 0.341, 15.512], [0.965, 8.903, 12.303], [6.963, 6.134, 8.098], [6.933, 4.547, 8.389], [9.2, 9.992, 10.811], [4.485, 0.013, 5.121], [6.462, 4.912, 12.69], [4.47, 0.942, 7.635], [5.525, 1.562, 11.805], [0.477, 1.61, 7.778], [4.698, 9.013, 7.183], [1.615, 8.083, 6.97], [3.884, 7.494, 11.158], [10.292, 5.782, 9.252], [4.222, 6.594, 6.464], [0.159, 3.837, 11.235], [7.866, 3.645, 10.737], [10.227, 4.294, 7.12], [6.672, 10.283, 8.498], [3.442, 9.045, 10.881], [3.226, 2.073, 13.127], [5.058, 1.201, 6.118], [8.985, 4.308, 13.118], [3.952, 9.093, 5.72], [10.04, 0.116, 9.614], [4.401, 7.62, 5.183], [2.312, 8.982, 5.761], [0.42, 6.954, 6.898], [0.48, 7.444, 12.678], [8.428, 6.353, 7.396], [4.304, 3.392, 9.616], [5.656, 6.439, 7.206], [10.148, 9.929, 12.168], [4.059, 3.789, 8.059], [3.911, 1.441, 11.83], [3.439, 2.263, 10.468], [7.203, 3.26, 9.308], [4.502, 2.638, 5.667], [7.608, 0.792, 7.599], [0.862, 3.185, 7.595], [8.03, 2.126, 8.47], [7.647, 7.426, 10.754], [1.762, 9.607, 13.559], [0.799, 4.816, 10.114], [9.959, 5.845, 7.637], [2.048, 3.235, 6.495], [8.809, 8.489, 10.413], [10.395, 0.1, 8.032], [6.836, 7.054, 9.415], [1.39, 3.783, 9.022], [3.802, 5.15, 5.863], [4.223, 9.573, 9.584], [5.103, 7.971, 14.004], [8.996, 0.065, 7.17], [3.671, 5.586, 12.919], [6.482, 8.581, 13.305], [0.916, 9.347, 7.771], [-0.067, 3.627, 12.836], [5.745, 2.666, 9.567], [6.57, 8.129, 11.757], [6.688, 1.162, 6.283], [1.95, 5.713, 10.803], [2.917, 7.122, 7.379], [8.349, 6.136, 11.383], [7.191, 4.544, 21.21], [7.714, 9.992, 20.744], [5.605, 6.361, 22.768], [6.337, 0.435, 25.744], [5.629, 7.24, 17.631], [5.828, 10.404, 18.872], [8.267, 6.212, 24.104], [3.474, 5.53, 20.88], [-0.294, 3.538, 17.545], [9.531, 4.171, 23.363], [1.024, 3.846, 21.208], [4.304, 0.222, 17.567], [-0.067, 7.71, 19.428], [9.965, 5.966, 20.691], [3.901, 4.062, 19.51], [7.758, 6.222, 20.34], [-0.124, 2.484, 22.265], [4.865, 6.012, 24.614], [8.52, 7.494, 21.885], [5.182, 2.501, 22.786], [5.478, 1.188, 16.238], [3.178, 9.603, 24.572], [5.656, 10.316, 20.97], [9.928, 6.065, 22.828], [7.204, 7.79, 23.398], [5.812, 3.745, 18.801], [1.009, 4.614, 13.576], [3.806, 3.05, 21.286], [6.249, 5.013, 25.588], [8.36, 4.847, 18.869], [-0.031, 7.712, 23.868], [5.097, 10.054, 24.554], [4.527, 7.26, 21.208], [5.973, 6.902, 19.648], [7.011, 2.878, 23.654], [5.857, 8.626, 22.014], [4.833, 4.032, 14.985], [3.561, 0.283, 21.73], [1.589, 2.675, 23.489], [0.43, 8.785, 21.05], [2.341, 0.746, 23.316], [5.663, 8.082, 24.724], [2.868, 8.056, 22.085], [1.202, 9.778, 17.3], [3.805, 2.368, 17.839], [5.982, 0.467, 22.936], [4.223, 4.298, 23.59], [7.604, 3.143, 16.226], [3.111, 6.743, 25.116], [2.534, 4.301, 22.484], [0.455, 6.063, 18.343], [7.895, 9.845, 18.822], [8.146, 9.469, 24.015], [9.49, 1.003, 23.459], [2.001, 3.992, 18.854], [8.502, 2.599, 25.693], [4.11, 5.775, 18.052], [1.438, 5.838, 23.081], [4.058, 1.489, 24.14], [7.378, 3.011, 19.922], [2.468, 0.278, 18.74], [7.779, 1.127, 24.574], [7.161, 8.673, 17.212], [9.844, 9.534, 22.745], [7.903, 4.254, 24.789], [4.129, 8.929, 20.05], [0.968, 0.807, 21.596], [6.117, 1.905, 20.969], [2.061, 7.87, 23.872], [1.056, 9.802, 23.62], [0.026, 4.338, 19.483], [2.294, 9.728, 20.505], [9.352, 2.856, 20.516], [9.189, 1.823, 17.016], [4.452, 8.636, 16.924], [0.175, 0.378, 14.393], [8.029, 1.398, 18.609], [1.819, 2.743, 17.156], [6.452, 10.219, 13.35], [1.718, 8.319, 18.624], [0.631, 1.186, 16.489], [2.187, 4.327, 15.951], [7.723, 7.978, 14.089], [9.505, 6.472, 15.794], [0.177, 9.068, 15.667], [2.266, 7.094, 15.469], [5.555, 5.804, 14.218], [2.817, 10.35, 16.11], [8.497, 7.72, 19.115], [8.672, 8.487, 15.814], [6.478, 5.964, 16.324], [9.947, 9.686, 18.363], [7.002, 1.412, 14.964], [5.444, 3.354, 16.785], [3.752, 10.284, 11.908], [0.555, 6.457, 14.421], [0.148, 2.169, 13.454], [2.956, 3.889, 14.021], [8.494, 4.997, 16.749], [3.328, 8.773, 14.875], [2.231, 6.019, 17.259], [7.674, 1.964, 13.182]]}, "run_times": ["melt and quench of 2 cells with the learned potential PET-MAD, 64 runs (174 atoms): 3,226 to 5,689 s each on 4 vCPUs (AMD EPYC, Intel Xeon).", "r²SCAN relaxation, 127 runs (174 atoms): 132 to 1,174 s each on 16 vCPUs (AMD EPYC, Intel Xeon).", "HSE06 single point, 4 runs (174 atoms): 539 to 1,012 s each on 16 vCPUs (AMD EPYC, Intel Xeon)."]}